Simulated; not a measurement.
{"formula": "Ca11Zn4In9", "space_group": "Cmmm", "property": "plasma frequency and Fermi velocity", "method": {"name": "r²SCAN", "program": "The DFT code and BoltzTraP2 26.3.1", "known_error": "In our tests on 28 metals, its plasma frequencies missed the measured ones by 13% in the median and were mostly too high, most of all in the magnets Fe and FeSn, at 1.7 and 2.6 times the measured."}, "notes": ["BoltzTraP2 interpolated the bands from 2853 irreducible k-points. The sums over the Fermi surface are at 300 K, without spin–orbit coupling. The plasma frequency is Drude's, unscreened. All electrons are taken to have one mean free path λ, which isn't calculated. Correlations that make electrons heavier are left out."], "structure": {"cell": {"a": 14.952, "b": 22.472, "c": 3.757}, "sites": [["Ca", "2a", 0, 0, 0], ["Ca", "4g", 0.306, 0, 0], ["Ca", "4i", 0, 0.1619, 0], ["Ca", "4i", 0, 0.3738, 0], ["Ca", "8p", 0.2348, 0.1747, 0], ["Zn", "8q", 0.1542, 0.3978, 0.5], ["In", "2c", 0.5, 0, 0.5], ["In", "8q", 0.1019, 0.269, 0.5], ["In", "8q", 0.1491, 0.0702, 0.5]], "relaxed_in": "r²SCAN", "starting_structure": "a calculated one from the Alexandria database"}, "values": {"plasma_frequency_eV": 3.73, "rms_fermi_velocity_1e5_m_per_s": 5.61, "resistivity_times_mean_free_path_1e-16_ohm_m2": 22.1, "lowest_plasma_frequency_eV": 1.9, "highest_plasma_frequency_eV": 5.56, "resistivity_times_mean_free_path_along_best_axis_1e-16_ohm_m2": 10.8, "resistivity_times_mean_free_path_along_worst_axis_1e-16_ohm_m2": 65.0}, "ground_state": {"method": "r²SCAN", "program": "dft", "energy_above_hull_meV_per_atom": 38, "magnetic_order": "none"}, "notes_on_the_results": {"notes": ["The plasma frequency is 5.56 eV along c, 2.66 along a and 1.90 along b, with a root mean square of 3.73. On their own k-mesh, these sums have 0.44 states per eV and atom at the Fermi level.", "The resistivity times λ is 10.8 × 10⁻¹⁶ Ω m² along c, 35.5 along a and 65.0 along b, with a harmonic mean of 22.1."]}, "run_times": {"this_property": ["r²SCAN single point with band energies, 13 runs (24 atoms, 99 k-points): from 50 s (bands at 320 k-points) to 6.7 min (bands at 1,027 k-points) on 16 vCPUs, summing to 34 min.", "BoltzTraP2, band interpolation and Boltzmann transport, 6 runs (24 atoms): from 3 s (14 bands, 33 irreducible k-points) to 50 s (15 bands, 2,853 irreducible k-points) on 4 vCPUs (Intel Xeon), summing to 75 s.", "Together these used 9.2 vCPU-hours."]}}